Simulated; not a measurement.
{"formula": "K4Co(PO4)2", "space_group": "C2/m", "property": "orbital make-up of the electronic states", "method": {"name": "r²SCAN+U (U = 2.3 eV on Co), with Löwdin's projections of the states", "program": "our DFT code", "known_error": "In our tests on eleven compounds of Cr to Ni, VASP's U, which acts on other orbitals than our DFT code's, gave the d states 1 to 9 points more of the valence edge, in one made the lowest empty state another band's, and moved the d states' centre up by up to 0.4 eV and the anion's p down by up to 0.6 in the five where those were compared, while another choice of orbitals often changes a share by 10 to 60% of itself."}, "notes": ["Our DFT code projects the states on free atoms' orbitals, made orthogonal by Löwdin's method, and our own script averages over energy, so counts and shares are approximate.", "A shell's centre is the mean energy of the middle 80% of its filled states, over all its element's atoms, and its marks are the means around their 10% and 90% points. Its count includes its share of the bonds, so a formally empty shell has one too.", "What a shell has below the lowest energy that is counted, as in the 2s bands of N, O and F, is left out, so its count can be short.", "Energies are from the valence-band top, and states are counted down to −12 eV, or −17 for K 3p. A shell may have gaps between its marks, so its centre is a mean and needn't be a level. Weight in a distant band can pull a mark far out, and the centre too.", "The U lowers the filled states of the shell that it acts on and raises the empty ones, so these figures depend on its size.", "The shares of the highest filled and the lowest empty state are means over any states that are degenerate with them. Those within 0.3 eV can differ, since a flatter band nearby can outweigh that state.", "The rest of the states lies in shells that aren't named, such as most elements' outer s, or in no orbital, as between the atoms. Most metals' empty p shells aren't projected on, so their neighbours' counts and shares take in part of that weight.", "The remaining notes are on the crystal's structure and ground state.", "In our tests on oxides, the gap in r²SCAN with a U missed measured ones by 0.5 eV on average, and was about as often too wide as too narrow.", "r²SCAN+U can choose the wrong magnetic order, or give one to a crystal that really has none."], "caution": "The crystal's structure or ground state is in some doubt; see the notes after the results.", "structure": {"cell": {"a": 15.077, "b": 5.66, "c": 5.037, "beta": 94.88}, "sites": [["K", "4i", 0.2679, 0, 0.2088], ["K", "4i", 0.4227, 0, 0.7285], ["Co", "2a", 0, 0, 0], ["P", "4i", 0.121, 0, 0.6421], ["O", "4i", 0.0986, 0, 0.3378], ["O", "4i", 0.2227, 0, 0.7], ["O", "8j", 0.0801, 0.2194, 0.7759]], "relaxed_in": "r²SCAN+U (U = 2.3 eV on Co)", "starting_structure": "a calculated one from the Open Quantum Materials Database"}, "values": {"filled_shells": {"K 3p": {"electrons_per_atom": 6.0, "centre_eV": -12.25, "lower_mark_eV": -12.8, "upper_mark_eV": -11.8}, "Co 3d": {"electrons_per_atom": 7.2, "centre_eV": -2.5, "lower_mark_eV": -5.3, "upper_mark_eV": -0.3}, "P 3p": {"electrons_per_atom": 1.1, "centre_eV": -5.22, "lower_mark_eV": -5.8, "upper_mark_eV": -3.1}, "O 2p": {"electrons_per_atom": 5.1, "centre_eV": -2.93, "lower_mark_eV": -6.0, "upper_mark_eV": -0.8}}, "shares_within_0.3_eV_of_the_valence_band_top_percent": {"O 2p": 61, "Co 3d": 37, "the rest": 2}, "shares_within_0.3_eV_of_the_conduction_band_bottom_percent": {"Co 3d": 94, "O 2p": 4, "the rest": 2}, "shares_of_the_highest_filled_state_percent": {"Co 3d": 55, "O 2p": 44, "the rest": 1}, "shares_of_the_lowest_empty_state_percent": {"Co 3d": 95, "O 2p": 3, "the rest": 2}, "other_spins_edge_below_the_valence_band_top_eV": 0.02, "other_spins_edge_above_the_conduction_band_bottom_eV": 1.4, "top_and_bottom_have_opposite_spins": false}, "ground_state": {"method": "r²SCAN+U", "program": "our DFT code", "energy_above_hull_meV_per_atom": 5, "magnetic_order": "ferromagnetic", "kind_of_order_is_decided_in_this_method": false}, "notes_on_the_results": {"notes": ["The highest energy at which K 3p holds most of the states is −11.77 eV, and the next band begins 3.65 eV above that.", "The remaining notes are on the crystal's structure and ground state.", "The crystal's relaxation began in space group P-1 with 15 atoms in the primitive cell, and ended within 0.03 Å of the higher symmetry of space group C2/m.", "The magnetic order is undecided, since the lowest states are too close to rank with confidence.", "The electrons with a U may settle in several states, and this is the lowest that a search found in this cell."]}, "run_times": {"this_property": ["Our DFT code, r²SCAN+U single point with density of states (15 atoms, 100 k-points, 968-point k-mesh for the density of states, spin-polarised): 1.9 min on 16 vCPUs (Intel Xeon)."]}}